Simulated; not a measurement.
{"formula": "Ca4Mg3H14", "space_group": "P-62m", "property": "band gap", "method": {"name": "HSE06, without phonons or spin–orbit coupling, but for the values that name the coupling", "program": "dft"}, "notes": ["HSE06's band edges were sought on its k-mesh, at points where the ground state's bands lie at or near their edges, and where its own levels pointed to a narrower gap. So a place that symmetry doesn't fix is usually taken from those bands, and is only rough.", "Coordinates of k are in the reciprocal axes of the conventional cell."], "values": {"band_gap_eV": 4.21, "gap_type": "indirect", "valence_top_at": "Γ", "conduction_bottom_at": "near k = (0.36, 0.28, 0.5)", "least_direct_gap_eV": 4.29, "least_direct_gap_at": "Γ", "band_gap_with_spin_orbit_eV": 4.21}, "structure": {"cell": {"a": 6.208, "c": 6.859}, "sites": [["Ca", "2c", "1/3", "2/3", 0], ["Ca", "2e", 0, 0, 0.2334], ["Mg", "3g", 0.4419, 0, 0.5], ["H", "2d", "1/3", "2/3", 0.5], ["H", "3f", 0.7372, 0, 0], ["H", "3g", 0.7691, 0, 0.5], ["H", "6i", 0.3883, 0, 0.2247]], "relaxed_in": "r²SCAN", "starting_structure": "a calculated one from the Materials Project"}, "ground_state": {"method": "r²SCAN", "program": "dft", "energy_above_hull_meV_per_atom": 1, "band_gap_eV": 3.61, "magnetic_order": "none"}, "notes_on_the_results": {"notes": ["Spin–orbit coupling doesn't change the gap in r²SCAN on this structure, and so is taken not to change HSE06's."], "on_the_method": {"known_error": "In our tests on crystals other than halides to which it gave 4 to 6 eV, HSE06 missed 14 measured band gaps by 0.4 eV on average, nearly always too narrow, and 28 edges of absorption by as much, either way."}}, "run_times": {"this_property": ["HSE06 single point with band energies (21 atoms, 3×3×3 k-mesh, bands at 5 k-points): 13 s on 16 vCPUs (AMD EPYC).", "r²SCAN+SOC single point with band energies (21 atoms, 4×4×4 k-mesh, with a search for the band edges over many further k-points): 23 s on 16 vCPUs (AMD EPYC).", "Together these used 9.6 vCPU-minutes.", "Of these, the runs added for a study of the band edges with spin–orbit coupling (methods run: r²SCAN+SOC) used 6.1 vCPU-minutes.", "A calculation may also rest on runs that weren't added for it."]}}